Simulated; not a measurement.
{"formula": "Na2In2SiS6", "space_group": "Cc", "property": "band gap", "method": {"name": "HSE06, without phonons or spin–orbit coupling, but for the values that name the coupling", "program": "dft", "known_error": "In our tests on 150 semiconductors to which it gave 1 to 4 eV, HSE06 missed the measured gap by 0.3 eV on average, and was up to about 1 eV too narrow in ionic ones."}, "structure": {"cell": {"a": 12.023, "b": 7.901, "c": 12.318, "beta": 108.26}, "sites": [["Na", "4a", 0, 0.0718, 0], ["Na", "4a", 0.2199, 0.2915, 0.6811], ["In", "4a", 0.0433, 0.4116, 0.3175], ["In", "4a", 0.3606, 0.0524, 0.0157], ["Si", "4a", 0.2978, 0.2176, 0.2592], ["S", "4a", 0.0235, 0.279, 0.4901], ["S", "4a", 0.2235, 0.0071, 0.3188], ["S", "4a", 0.2243, 0.2354, 0.079], ["S", "4a", 0.256, 0.4432, 0.3359], ["S", "4a", 0.421, 0.2045, 0.6333], ["S", "4a", 0.4841, 0.2181, 0.3083]], "relaxed_in": "r²SCAN", "starting_structure": "a measured one from the Crystallography Open Database"}, "values": {"band_gap_eV": 3.46, "gap_type": "direct", "valence_top_at": "Γ", "conduction_bottom_at": "Γ", "least_direct_gap_eV": 3.46, "band_gap_with_spin_orbit_eV": 3.46}, "measured": ["Measured: band gap 3.27 eV (monoclinic)."], "ground_state": {"method": "r²SCAN", "program": "dft", "energy_above_hull_meV_per_atom": 0, "band_gap_eV": 2.85, "magnetic_order": "none"}, "notes_on_the_results": {"notes": ["Spin–orbit coupling doesn't change the gap in r²SCAN on this structure, and so is taken not to change HSE06's."]}, "run_times": {"this_property": ["HSE06 single point with band energies (22 atoms, 24 k-points, bands at 2 k-points): 34 s on 32 vCPUs (AMD EPYC).", "r²SCAN+SOC single point with band energies (22 atoms, 24 k-points, with a search for the band edges over many further k-points): 2.6 min on 16 vCPUs (Intel Xeon).", "Together these used 59 vCPU-minutes.", "Of these, the runs added for a study of the band edges with spin–orbit coupling (methods run: r²SCAN+SOC) used 41 vCPU-minutes.", "A calculation may also rest on runs that weren't added for it."]}}